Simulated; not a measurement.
{"formula": "PSe3Cl", "space_group": "P2_1", "property": "spin–orbit splittings at the band edges", "method": {"name": "r²SCAN with spin–orbit coupling", "program": "dft", "known_error": "In our tests on 11 semiconductors with no atom heavier than tellurium, r²SCAN's split-off energies were typically 5% under the measured ones (in Carrier and Wei, arXiv:cond-mat/0403409), while its gaps are usually too narrow, and its spin splittings have had only one test against measurement (Sakano et al., arXiv:1205.3005)."}, "notes": ["The bands, and so the gap, were made self-consistent with spin–orbit coupling, with no atom moved.", "Coordinates of k are in the reciprocal axes of the conventional cell.", "The remaining notes are on the crystal's structure and ground state.", "The gap in r²SCAN+rVV10 is typically 20 to 30% too narrow, by our tests."], "values": {"r²SCAN_gap_without_the_coupling_eV": 1.95, "r²SCAN_gap_with_the_coupling_eV": 1.93, "valence_top_at": "near k = (0.29, 0.38, 0.23)", "conduction_bottom_at": "zone-boundary point k = (0.5, 0, 0)", "valence_spin_splitting_meV": 15, "conduction_spin_splitting_meV": 0, "conduction_spin_splitting_coefficient_α_eV_Å": 0.17}, "structure": {"cell": {"a": 6.958, "b": 6.286, "c": 6.805, "beta": 99.37}, "sites": [["P", "2a", 0.2333, 0, 0.1871], ["Se", "2a", 0.1578, 0.8652, 0.8787], ["Se", "2a", 0.1843, 0.3533, 0.1996], ["Se", "2a", 0.4744, 0.4362, 0.7196], ["Cl", "2a", 0.0361, 0.8725, 0.3495]], "relaxed_in": "r²SCAN+rVV10", "starting_structure": "a calculated one from the Alexandria database"}, "ground_state": {"method": "r²SCAN+rVV10", "program": "dft", "energy_above_hull_meV_per_atom": 29, "magnetic_order": "none"}, "notes_on_the_results": {"notes": ["Without the coupling, neither edge is a threefold level that lies clear of the other bands, so no split-off energy is given.", "Spins at the valence edge: the band's two branches lie 15 meV apart, with their spins roughly along [3 0 1]. The edge is a valley away from the k-points at which time reversal makes them meet, so it has no linear coefficient. Of such points the band comes nearest to the edge at the zone-boundary point k = (0.5, 0.5, 0), 42 meV lower, near which its branches part by 2αk, with α of 0.31 eV Å along [0 1 0] and next to nothing across it.", "Spins at the conduction edge: the band's two branches lie within 1 meV of each other. Near the zone-boundary point k = (0.5, 0, 0) they part by 2αk, with a linear coefficient α of 0.17 eV Å roughly along [1 0 1] and next to nothing across it. The spins keep mostly to one axis, along [2 0 −1]. Their component along it makes up 99% of their squared length, with each direction of k weighted by its splitting squared. Rashba's pattern makes up 48% of the spins' squared length, with the same weights."]}, "run_times": {"this_property": ["r²SCAN single point, 2 runs (10 atoms): 19 s (36 k-points) and 50 s (126 k-points) on 4 vCPUs (Intel Xeon).", "r²SCAN single point with band energies (10 atoms, 36 k-points, bands at 90 k-points): 16 s on 16 vCPUs (Intel Xeon).", "r²SCAN single point with band energies, 2 runs (10 atoms, 36 k-points): 25 s (bands at 15 k-points) and 31 s (bands at 26 k-points) on 4 vCPUs (Intel Xeon).", "r²SCAN+SOC single point with band energies (10 atoms, 36 k-points, with a search for the band edges over many further k-points): 58 s on 16 vCPUs (Intel Xeon).", "Together these used 28 vCPU-minutes."]}}